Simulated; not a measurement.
{"formula": "C7H8BrNO2S", "space_group": "P2_1/c", "property": "band gap", "method": {"name": "HSE06, without phonons or spin–orbit coupling, but for the values that name the coupling", "program": "dft", "known_error": "In our tests on crystals of molecules or rare-gas atoms, HSE06's gap was 2 to 4.6 eV narrower than our G₀W₀'s and 3.8 narrower than one measured band gap, though 0.3 above one edge of absorption."}, "notes": ["HSE06's band edges were sought on its k-mesh, at points where the ground state's bands lie at or near their edges, and where its own levels pointed to a narrower gap. So a place that symmetry doesn't fix is usually taken from those bands, and is only rough.", "Coordinates of k are in the reciprocal axes of the conventional cell."], "values": {"band_gap_eV": 4.8, "gap_type": "indirect, but nearly direct", "valence_top_at": "zone-boundary point k = (0.5, 0, 0)", "conduction_bottom_at": "zone-boundary point k = (0.5, 0.5, 0)", "least_direct_gap_eV": 4.82, "least_direct_gap_at": "near k = (0.44, 0.47, 0.08)", "band_gap_with_spin_orbit_eV": 4.8}, "structure": {"cell": {"a": 9.626, "b": 5.623, "c": 15.992, "beta": 96.8}, "sites": [["C", "4e", 0.0077, 0.2436, 0.3976], ["C", "4e", 0.3228, 0.2468, 0.8341], ["C", "4e", 0.3336, 0.0289, 0.2983], ["C", "4e", 0.4281, 0.1642, 0.8945], ["C", "4e", 0.4437, 0.0227, 0.6206], ["C", "4e", 0.4519, 0.6092, 0.8199], ["C", "4e", 0.4548, 0.6964, 0.0821], ["H", "4e", 0.049, 0.6638, 0.1584], ["H", "4e", 0.0634, 0.6995, 0.558], ["H", "4e", 0.0856, 0.12, 0.4277], ["H", "4e", 0.1536, 0.1646, 0.7496], ["H", "4e", 0.2504, 0.536, 0.7523], ["H", "4e", 0.3718, 0.7402, 0.5358], ["H", "4e", 0.4192, -0.0099, 0.922], ["H", "4e", 0.4618, 0.7809, 0.7906], ["O", "4e", 0.0032, 0.1394, 0.1884], ["O", "4e", 0.1713, 0.6074, 0.4383], ["N", "4e", 0.208, 0.0989, 0.8033], ["S", "4e", 0.0952, 0.0023, 0.8656], ["Br", "4e", 0.2805, 0.208, 0.5901]], "relaxed_in": "r²SCAN+rVV10", "starting_structure": "a measured one from the Crystallography Open Database"}, "ground_state": {"method": "r²SCAN+rVV10", "program": "dft", "energy_above_hull_meV_per_atom": 279, "band_gap_eV": 3.99, "magnetic_order": "none"}, "notes_on_the_results": {"notes": ["Spin–orbit coupling doesn't change the gap in r²SCAN on this structure, and so is taken not to change HSE06's.", "The remaining notes are on the crystal's structure and ground state.", "Its volume ends 6% smaller than in the measured structure from which it began. The calculation leaves out thermal and zero-point expansion."]}, "run_times": {"this_property": ["HSE06 single point with band energies (80 atoms, 8 k-points, bands at 6 k-points): 2.3 min on 32 vCPUs (Intel Xeon).", "r²SCAN single point, 2 runs (80 atoms): 11 s (12 k-points) and 26 s (48 k-points) on 16 vCPUs (Intel Xeon).", "r²SCAN single point with band energies, 3 runs (80 atoms, 12 k-points): from 21 s (bands at 24 k-points) to 35 s (bands at 46 k-points) on 16 vCPUs (Intel Xeon), summing to 87 s.", "r²SCAN+SOC single point with band energies (80 atoms, 12 k-points, with a search for the band edges over many further k-points): 87 s on 16 vCPUs (Intel Xeon).", "Together these used 2.2 vCPU-hours.", "Of these, the runs added for a study of the band edges with spin–orbit coupling (methods run: r²SCAN, r²SCAN+SOC) used 56 vCPU-minutes.", "A calculation may also rest on runs that weren't added for it."]}}